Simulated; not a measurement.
{"what": "Modifying a surface, as before an etch: added N, on bare InP(110)", "coverage": "18 N atoms in the cell, which is 12.2 per nm², or 3 for each (1×1) cell of the unreconstructed face", "series": "The coverage changes, through 2, 4, 6, 12, 18 and 24 in the cell.", "method": "Plane-wave PAW DFT in our DFT code, with a smooth cutoff centred on 570 eV, a Γ-centred 3×3 mesh, a dipole correction, and Gaussian smearing of 0.02 eV, extrapolated to zero. Slabs and gases were relaxed in r²SCAN+rVV10. RPBE, rev-vdW-DF2 and HSE06 are single points on the r²SCAN+rVV10 structures and lattice, and of those only rev-vdW-DF2 has dispersion. The cell keeps the untreated lattice, so a modified layer can be strained. Energies have no zero-point, thermal or spin–orbit terms, and none is a barrier. Each slab's energy had a search for lower electronic states, spin-polarised ones included (a lighter one in HSE06). Each gas is the lowest of a few shapes, in each functional's own lowest spin, which needn't be the measured ground state.", "starting_surface": "In₃₀P₃₀, over 147.0 Å². The slab was cut from the bulk crystal, with 5 atomic layers and a bare, relaxed back. The lowest 2 are held.", "search": "Basin hopping with short anneals, on the learned potentials PET-MAD-XS and PET-MAD-S (1.6), which have no spin, tried 18,650 structures, with the added atoms on the surface, in its bonds and beneath it. From the lowest, 200 more were tried on another learned potential. The lowest structures at a neighbouring coverage (after a further search) and with other added elements were also tried here, first on a learned potential. The structure shown was missed by this coverage's own search, and found by a further search from a neighbouring coverage's lowest. The surface's own atoms could move, but none was added or lost. A structure didn't count if a molecule had come off, if two like added atoms had bonded, if one lay among the held atoms, or if it stood over 6 Å above the starting top. DFT calculated 25 of them and relaxed 21, with PET-MAD-S choosing the optimiser's steps. The lowest in this cell needn't be the real surface's form, nor one that it can reach.", "known_errors": "This kind's check against measurements passed for structures, and missed for energies and levels. In r²SCAN+rVV10, 25 bond lengths of adatoms on metals, Si and Ge were off by a mean 1.3% (0.03 Å), and the commonest site was right in all 30 layers, though for I on Ni(100) the lowest structure was a rebuilt one, and not the measured overlayer. It overbound H, O, Cl and I on metals by a mean 12% of the bond to the free atom (0.41 eV in 14 cases, against a mark of 8%), and by 28% in the four with a halogen. On those 14, rev-vdW-DF2 erred by 12% and RPBE by 5%. They take the lowest calculated coverage, which can be below the measured one. In r²SCAN+rVV10, eight changes of a work function, ionisation energy or electron affinity were off by a mean 38% (0.51 eV, against a mark of 25%), and 11 of 12 measured signs were right. The largest error was 87% (2.6 eV), for O on diamond, where the search found a rebuilt layer that the real surface needn't have. No binding energy was checked on a semiconductor. Against nine measured enthalpies of reactions among main-group gases, the bare electronic energies were off by a mean 2% (0.16 eV) in r²SCAN+rVV10, 8% in RPBE, 5% in rev-vdW-DF2 and 2% in HSE06. Against four of tungsten's fluorides, which also lack spin–orbit coupling, r²SCAN+rVV10 overbound by a mean 7% (0.9 eV). Removal energies haven't been checked against measurements, and aren't etch rates. They can jump by several eV between coverages, with how well the hole heals. Of about 1,600 whose remaining atoms another calculation also reached, a fifth were over 10% lower with the rest in its lowest known form. RPBE's removal energies can be far below the others'. In one test each on Si, TiN and HfO₂, relaxing the slabs in RPBE at its own volume raised them by 1, 5 and 19% (up to 0.65 eV), which closed under a fifth of that difference. A second search, twice as hard and from another seed, ended over 0.05 eV a cell above or below the first in 3 of 78 plain overlayers, and in 33 of 76 rebuilt layers. Those 33 differed by a median 3% of the mean reaction energy (0.04 eV), and four by over 10%. On the same structures and one k-point, VASP differed from our DFT code by a mean 0.7% in both 173 reaction energies (0.01 eV) and 100 removal energies (0.03 eV). Lower structures can still have been missed. A rebuilt layer's shift of levels depends on the structure that its search ended in, which all the methods share. In 76 such layers a second search moved it by a mean 22% (0.24 eV) in r²SCAN+rVV10, and by up to 2 eV, with a change of sign. It moved 78 plain overlayers' shifts by a mean 4%, and seven of those by 0.05 to 0.5 eV.", "lowest_structure_in_r²SCAN+rVV10": "Back bonds broken in the cell: 29. Added atoms that lie beneath a neighbour: 9. Atoms other than H, N, O, S and halogens that lie over 1.2 Å from the starting places that they best match: 5 In (up to 3.8 Å) and 7 P (up to 4.7 Å). With so many moved, another matching of the atoms could give far fewer broken and new bonds. New bonds among the surface's own atoms: 6 In–In and 2 In–P.", "reaction_energies_eV (negative is downhill)": [{"reaction": "1/2 N₂(g) → N(surface)", "mean_from_the_starting_surface": {"r²SCAN+rVV10": -0.22, "RPBE": 0.29, "rev-vdW-DF2": -0.11, "HSE06": -0.02}, "methods_on_its_sign": "they disagree, though the two with dispersion agree", "mean_from_12_to_18_in_the_cell": {"r²SCAN+rVV10": -0.44, "RPBE": 0.13, "rev-vdW-DF2": -0.21, "HSE06": -0.26}}, {"reaction": "N(g) → N(surface)", "mean_from_the_starting_surface": {"r²SCAN+rVV10": -5.02, "RPBE": -4.77, "rev-vdW-DF2": -5.26, "HSE06": -4.93}, "methods_on_its_sign": "they agree"}, {"reaction": "NH₃(g) → N(surface) + 3/2 H₂(g)", "mean_from_the_starting_surface": {"r²SCAN+rVV10": 0.77, "RPBE": 1.1, "rev-vdW-DF2": 0.74, "HSE06": 1.09}, "methods_on_its_sign": "they agree"}], "taking_off_an_atom": {"about": "The energy to take one atom of the surface into the gas, alone or with ligands from within 5 Å. PET-MAD-S ranked up to 12 unlike atoms that have enough within that reach, mostly with only their own and the nearest others, and DFT relaxed what the easiest of those left behind. That had no further search, so each value is an upper bound on its reaction's energy in this cell. A lone atom was taken from a modified site. Bonds and moves are net changes, since a like atom can drop into the hole. Only these products were tried.", "from_this_surface": [{"leaves_as": "In(g)", "its_unpaired_electrons_in_r²SCAN+rVV10": 1, "energy_eV": {"r²SCAN+rVV10": 3.43, "RPBE": 2.59, "rev-vdW-DF2": 3.2, "HSE06": 3.14}, "methods_on_the_sign": "they agree", "bonds_cut": {"In–In": 1, "In–N": 2}, "atoms_tried": 7, "largest_move_of_the_rest_Å": 0.27}], "from_the_starting_surface": [{"leaves_as": "In(g)", "its_unpaired_electrons_in_r²SCAN+rVV10": 1, "energy_eV": {"r²SCAN+rVV10": 5.54, "RPBE": 4.17, "rev-vdW-DF2": 4.62, "HSE06": 5.3}, "methods_on_the_sign": "they agree", "bonds_cut": {"In–P": 3}, "net_bonds_gained_by_the_rest": {"P–P": 2, "In–P": -2}, "atoms_tried": 2, "largest_move_of_the_rest_Å": 1.55, "with_the_rest_in_its_lowest_known_form": {"about": "Another calculation reached a lower structure of the remaining atoms, by taking InO off the surface with added O (1 in the cell). Getting there from this one may take several hops, which weren't calculated.", "energy_eV": {"r²SCAN+rVV10": 5.02, "RPBE": 3.9, "rev-vdW-DF2": 4.41, "HSE06": 4.75}}}]}, "the_modified_layer": {"about": "All in r²SCAN+rVV10, as means over each group. For the surface's own atoms, two numbers are the values before and after the modification. Bonds are judged by distance. A back bond joins two of the starting surface's atoms, other than H and terminal groups, and counts as broken once it's 25% longer or another atom has gone into it. ICOHP (more negative for a stronger covalent bond, and not a bond energy) and the bond order ICOBI come from our DFT code's own, still provisional projection, and compare only between bonds of the same elements. Bader's charges are left out where their basins are in doubt. Löwdin's depend on the projection, and show only trends.", "added_atoms": [{"atoms": "4 N, bonded to 1 In and 2 P, with at least one of those over 0.6 Å above it", "height_over_those_Å": 0.05, "Bader_charge_e": -2.1, "Löwdin_charge_e": -0.92, "N–In": {"length_Å": 2.353, "range_Å": [2.27, 2.39], "ICOHP_eV": -2.69, "ICOBI": 0.4}, "N–P": {"length_Å": 1.663, "range_Å": [1.62, 1.72], "ICOHP_eV": -9.72, "ICOBI": 0.91}}, {"atoms": "4 N, bonded to 2 P", "height_over_those_Å": 0.57, "Bader_charge_e": -2.15, "Löwdin_charge_e": -0.94, "N–P": {"length_Å": 1.612, "ICOHP_eV": -10.86, "ICOBI": 1.01}}, {"atoms": "2 N, bonded to 2 In and 2 P, with at least one of those over 0.6 Å above it", "height_over_those_Å": 0.07, "Bader_charge_e": -2.06, "Löwdin_charge_e": -0.93, "N–In": {"length_Å": 2.317, "range_Å": [2.22, 2.47], "ICOHP_eV": -2.83, "ICOBI": 0.38}, "N–P": {"length_Å": 1.698, "range_Å": [1.63, 1.74], "ICOHP_eV": -8.47, "ICOBI": 0.77}}, {"atoms": "2 N, bonded to 1 In and 2 P", "height_over_those_Å": 0.43, "Bader_charge_e": -2.1, "Löwdin_charge_e": -0.91, "N–P": {"length_Å": 1.661, "ICOHP_eV": -9.68, "ICOBI": 0.9}, "N–In": {"length_Å": 2.321, "ICOHP_eV": -3.08, "ICOBI": 0.46}}, {"atoms": "2 N, bonded to 2 In and 1 P", "height_over_those_Å": 0.65, "Bader_charge_e": -1.85, "Löwdin_charge_e": -0.9, "N–In": {"length_Å": 2.153, "range_Å": [2.13, 2.18], "ICOHP_eV": -4.35, "ICOBI": 0.63}, "N–P": {"length_Å": 1.601, "ICOHP_eV": -11.48, "ICOBI": 1.12}}, {"atoms": "1 N, bonded to 3 In and 1 P, with at least one of those over 0.6 Å above it", "height_over_those_Å": 0.01, "Bader_charge_e": -1.83, "Löwdin_charge_e": -0.9, "N–In": {"length_Å": 2.306, "range_Å": [2.21, 2.44], "ICOHP_eV": -3.33, "ICOBI": 0.52}, "N–P": {"length_Å": 1.679, "ICOHP_eV": -9.51, "ICOBI": 0.89}}, {"atoms": "1 N, bonded to 3 P, with at least one of those over 0.6 Å above it", "height_over_those_Å": -0.58, "Bader_charge_e": -2.21, "Löwdin_charge_e": -0.92, "N–P": {"length_Å": 1.724, "range_Å": [1.7, 1.76], "ICOHP_eV": -7.87, "ICOBI": 0.71}}, {"atoms": "1 N, bonded to 2 In and 1 P, with at least one of those over 0.6 Å above it", "height_over_those_Å": 0.14, "Bader_charge_e": -1.9, "Löwdin_charge_e": -0.94, "N–In": {"length_Å": 2.135, "range_Å": [2.11, 2.16], "ICOHP_eV": -4.55, "ICOBI": 0.62}, "N–P": {"length_Å": 1.591, "ICOHP_eV": -11.68, "ICOBI": 1.11}}, {"atoms": "1 N, bonded to 1 In and 1 P", "height_over_those_Å": 0.61, "Bader_charge_e": -1.87, "Löwdin_charge_e": -0.87, "N–In": {"length_Å": 2.064, "ICOHP_eV": -5.55, "ICOBI": 0.72}, "N–P": {"length_Å": 1.516, "ICOHP_eV": -14.36, "ICOBI": 1.58}}], "lowest_and_highest_added_atom_over_the_starting_top_Å": [-2.69, 1.08], "mean_distance_to_the_nearest_like_added_atom_Å": {"N": 2.56}, "the_surface's_atoms": [{"atoms": "5 In, bonded to 1 N of the added atoms", "rise_Å": 0.38, "Bader_charge_e": [0.91, 0.89], "change_of_Löwdin_charge_e": 0.07, "back_bonds_an_atom": {"before": 3.6, "kept": 1.6, "broken": 2.0, "new": {"In": 1.2}}, "kept_back_bonds": {"to": "P", "length_Å": [2.564, 2.57], "ICOHP_eV": [-4.36, -4.33], "ICOBI": [0.769, 0.746]}}, {"atoms": "4 In, bonded to 2 N of the added atoms", "rise_Å": 0.35, "Bader_charge_e": [0.9, 1.08], "change_of_Löwdin_charge_e": 0.22, "back_bonds_an_atom": {"before": 3.5, "kept": 1.0, "broken": 2.5, "new": {"P": 0.2, "In": 0.5}}, "kept_back_bonds": {"to": "P", "length_Å": [2.568, 2.52], "ICOHP_eV": [-4.31, -4.78], "ICOBI": [0.746, 0.821]}}, {"atoms": "1 In, bonded to 3 N of the added atoms", "rise_Å": -0.52, "Bader_charge_e": [0.93, 1.29], "change_of_Löwdin_charge_e": 0.37, "back_bonds_an_atom": {"before": 4.0, "kept": 2.0, "broken": 2.0}, "kept_back_bonds": {"to": "P", "length_Å": [2.568, 2.524], "ICOHP_eV": [-4.31, -4.56], "ICOBI": [0.747, 0.781]}}, {"atoms": "1 In, bonded to 4 N of the added atoms", "rise_Å": 0.56, "Bader_charge_e": [0.87, 1.59], "change_of_Löwdin_charge_e": 0.5, "back_bonds_an_atom": {"before": 3.0, "kept": 0.0, "broken": 3.0, "new": {"P": 1.0}}}, {"atoms": "1 P, bonded to 1 N of the added atoms", "rise_Å": 0.12, "Bader_charge_e": [-0.96, 0.16], "change_of_Löwdin_charge_e": 0.55, "back_bonds_an_atom": {"before": 4.0, "kept": 3.0, "broken": 1.0}, "kept_back_bonds": {"to": "In", "length_Å": [2.555, 2.647], "ICOHP_eV": [-4.38, -3.94], "ICOBI": [0.759, 0.716]}}, {"atoms": "1 P, bonded to 3 N of the added atoms", "rise_Å": 0.69, "Bader_charge_e": [-0.82, 3.25], "change_of_Löwdin_charge_e": 1.95, "back_bonds_an_atom": {"before": 3.0, "kept": 0.0, "broken": 3.0}}, {"atoms": "7 P, bonded to 4 N of the added atoms", "rise_Å": 0.32, "Bader_charge_e": [-0.86, 3.56], "change_of_Löwdin_charge_e": 2.11, "back_bonds_an_atom": {"before": 3.3, "kept": 0.0, "broken": 3.3}}], "broken_back_bonds_in_the_cell": 29}, "levels_eV": {"about": "The edges are the highest filled and lowest empty levels on the mesh, from the vacuum over the top face. The whole slab's are often states of its untreated back, so the upper half's take only levels with a third or more of their weight above about the starting slab's middle, and can jump by 1 eV or more as a level crosses that share. They are a thin slab's, which may be surface states, and aren't the bulk's ionisation energy or electron affinity.", "edges": {"r²SCAN+rVV10": {"before": {"whole_slab": [-5.41, -4.01], "upper_half": [-5.41, -4.01]}, "after": {"whole_slab": [-5.35, -4.23], "upper_half": [-5.35, -4.23]}}, "HSE06": {"before": {"whole_slab": [-5.6, -3.83], "upper_half": [-5.6, -3.83]}, "after": {"whole_slab": [-5.48, -4.04], "upper_half": [-5.48, -4.04]}}}, "rise_of_the_vacuum_level_over_the_held_atoms'_potential": {"r²SCAN+rVV10": 0.24, "RPBE": 0.21, "rev-vdW-DF2": 0.29, "HSE06": 0.26}}, "other_structures": {"others_that_r²SCAN+rVV10_relaxed_to_within_0.01_to_0.2_eV_a_cell": 1, "some_with_other_sites_or_bonds (which needn't be the next lowest)": [{"r²SCAN+rVV10_energy_above_this_one_eV_a_cell": 0.15, "added_atoms": "4 N bonded to 2 P; 3 N bonded to 1 In and 2 P, with at least one of those over 0.6 Å above it; 2 N bonded to 1 In and 2 P; 2 N bonded to 2 In and 1 P; 2 N bonded to 2 In and 2 P, with at least one of those over 0.6 Å above it; 1 N bonded to 1 In and 1 P; 1 N bonded to 2 In and 1 P, with at least one of those over 0.6 Å above it; 1 N bonded to 2 P, with at least one of those over 0.6 Å above it; 1 N bonded to 3 In and 1 P, with at least one of those over 0.6 Å above it; 1 N bonded to 3 P, with at least one of those over 0.6 Å above it. Broken bonds of the surface's own: 29. New ones: 8."}, {"r²SCAN+rVV10_energy_above_this_one_eV_a_cell": 0.75, "added_atoms": "6 N bonded to 1 In and 2 P, with at least one of those over 0.6 Å above it; 5 N bonded to 2 In and 1 P, with at least one of those over 0.6 Å above it; 2 N bonded to 2 P; 1 N bonded to 1 In and 2 P; 1 N bonded to 2 In and 2 P, with at least one of those over 0.6 Å above it; 1 N bonded to 2 P, with at least one of those over 0.6 Å above it; 1 N bonded to 3 In and 1 P, with at least one of those over 0.6 Å above it; 1 N bonded to 3 P, with at least one of those over 0.6 Å above it. Broken bonds of the surface's own: 29. New ones: 5."}, {"r²SCAN+rVV10_energy_above_this_one_eV_a_cell": 1.21, "added_atoms": "5 N bonded to 2 P; 4 N bonded to 1 In and 2 P, with at least one of those over 0.6 Å above it; 4 N bonded to 2 In and 1 P, with at least one of those over 0.6 Å above it; 1 N bonded to 1 In and 1 P, with at least one of those over 0.6 Å above it; 1 N bonded to 1 In and 2 P; 1 N bonded to 2 In and 2 P, with at least one of those over 0.6 Å above it; 1 N bonded to 2 P, with at least one of those over 0.6 Å above it; 1 N bonded to 3 In and 1 P, with at least one of those over 0.6 Å above it. Broken bonds of the surface's own: 30. New ones: 6."}]}, "structure": {"about": "Relaxed in r²SCAN+rVV10, in Cartesian Å, and without its 24 deepest atoms.", "cell": [[12.486, 0.0, 0.0], [0.0, 11.772, 0.0], [0.0, 0.0, 28.0]], "added": ["N 0.19 8.23 11.85", "N 3.73 8.83 11.84", "N 0.44 1.92 11.84", "N 4.48 6.22 11.65", "N 10.32 0.96 11.56", "N 3.17 2.67 11.51", "N 2.13 6.68 10.77", "N 1.12 10.64 10.68", "N 11.00 10.02 10.63", "N 12.12 5.83 10.48", "N 11.20 3.28 10.27", "N 1.36 3.78 10.15", "N 8.98 11.48 9.78", "N 11.75 0.65 9.71", "N 1.81 1.23 9.62", "N 0.22 8.30 9.44", "N 12.29 4.30 8.13", "N 0.71 10.92 8.09"], "others": ["In 7.98 0.99 11.53", "P 3.41 7.40 11.47", "In 6.41 6.88 11.03", "In 3.39 10.68 10.99", "P 11.59 1.85 10.99", "P 1.71 2.33 10.93", "In 4.71 1.33 10.80", "P 0.02 9.41 10.76", "P 0.54 7.14 10.69", "In 3.36 4.68 10.68", "P 10.47 11.52 10.41", "In 9.08 6.26 10.34", "P 12.37 4.40 9.81", "P 0.79 11.73 9.45", "In 10.31 8.35 8.85", "In 6.29 8.75 8.76", "In 6.09 2.74 8.61", "P 8.54 10.31 8.59", "P 8.18 4.43 8.59", "P 4.09 10.08 8.51", "P 4.09 4.33 8.29", "In 10.33 3.17 8.18", "In 1.79 9.05 8.06", "In 1.89 3.02 8.03", "In 4.23 11.67 6.51", "In 12.37 5.78 6.50", "In 8.32 11.70 6.46", "P 6.30 7.49 6.45", "In 8.27 5.87 6.43", "P 10.39 7.36 6.43", "P 6.27 1.45 6.40", "In 4.22 6.00 6.40", "P 10.39 1.46 6.36", "In 0.01 0.07 6.32", "P 1.98 7.27 6.30", "P 2.14 1.41 6.17"]}, "second_code": {"method": "r²SCAN+rVV10 single points on the same structures, in our DFT code and in VASP (600 eV), in eV. Both use one k-point, so they compare the codes and aren't converged values.", "1/2 N₂(g) → N(surface)": {"our DFT code": -0.22, "VASP": -0.23}, "taking off In(g)": {"our DFT code": 3.43, "VASP": 3.43}}, "run_times": ["r²SCAN+rVV10 relaxation of the starting surface in our DFT code, with other functionals' single points (60 atoms): 1,436 s on 16 vCPUs (AMD EPYC 9755).", "r²SCAN+rVV10 relaxations of a gas in our DFT code, with other functionals' single points, 5 runs (1 to 4 atoms): 29 to 690 s each on 8 vCPUs (AMD EPYC, Intel Xeon).", "relaxations with the treatment undone, on the learned potential PET-MAD-S (1.6): 20 s on 16 vCPUs (AMD EPYC 9755).", "r²SCAN+rVV10 relaxations of the surfaces that products leave behind, in our DFT code, with other functionals' single points, 2 runs (59 to 77 atoms): 3,367 to 8,237 s each on 16 vCPUs (AMD EPYC, Intel Xeon Platinum 8488C).", "HSE06 single points in our DFT code, from r²SCAN+rVV10's states (59 atoms): 3,872 s on 32 vCPUs (AMD EPYC 9755).", "basin hopping on the learned potentials PET-MAD-XS and PET-MAD-S (1.6), 7 runs (78 atoms): 1,609 to 4,531 s each on 16 vCPUs (AMD EPYC, Intel Xeon).", "relaxations with a learned potential, and not DFT, 5 runs (78 atoms): 1 to 28 s each on one shared H100.", "r²SCAN+rVV10 relaxations of a coverage's candidates in our DFT code, with other functionals' single points, 3 runs (78 atoms): 1,902 to 10,757 s each on 16 vCPUs (AMD EPYC, AMD EPYC 9755, Intel Xeon).", "HSE06 single points in our DFT code, from r²SCAN+rVV10's states (78 atoms): 83 s on one H100.", "single point with r²SCAN+rVV10 in our DFT code, 3 runs (60 to 78 atoms): 110 to 314 s each on 16 vCPUs (AMD EPYC 9755, Intel Xeon 6975P-C, Intel Xeon Platinum 8259CL)."]}